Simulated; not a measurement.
{"material": "amorphous Al₀.₅La₀.₅O₁.₂₉N₀.₁₄ on GaN", "family": "amorphous insulators on GaN and silicon carbide", "design": {"channel": "GaN", "host": "Al", "guest": "La", "share": 0.5, "nitrogen": 0.1}, "what": "band alignment of amorphous Al₀.₅La₀.₅O₁.₂₉N₀.₁₄ on GaN(0001)", "method": "The line-up is the mean of 10 stacks in r²SCAN, and the insulator's edges are the median of 6 vibrating cells in dielectric-dependent PBE0. All were quenched with the learned potential PET-MAD. The channel's edges are HSE06's, with spin–orbit coupling. The code is our DFT code, but for the channel's lattice and spin–orbit shift and the permittivity, which are VASP's. The interfaces are abrupt, with no interlayer. A stack has a gap if r²SCAN gives it over 0.3 eV at its one k-point. The others are averaged in, and the barriers are unsound if they are the majority. The optical permittivity is from r²SCAN in VASP.", "check_against_measurements": {"summary": "Barriers for holes were compared with 18 photoemission values from three groups, mostly of simple oxides on GaN. A change of insulator within one group's values was 0.63 eV off, against 1.03 eV for predicting no change, but among the metal oxides alone it was hardly better than predicting no change. Barriers for electrons failed the same check (1.6 eV off, no better than no change), and oxynitrides, the interface's own dipole and the other properties are unchecked.", "properties": {"barrier for holes": {"bar": "missed, with an error in a change of 0.63 eV, where 0.5 was allowed and predicting no change gives 1.03", "least_change_taken_as_resolved": "0.65 eV"}}, "failed": {"barrier for electrons": "an error in a change of 1.63 eV, against a bar of 0.50 and 1.60 for predicting no change"}}, "known_limit": "Against 12 measured cases on GaN and SiC, ten of this method's conduction edges were within about 0.8 eV, as often high as low. MgO's was about 3 eV too low, and that of an oxide of Al and Ti 1.5 eV too high. So a change in the barrier for electrons between insulators was no better than predicting none.", "caveats": ["By our own rule, a cell is partly crystallised if its cations' strongest Bragg peak is over half a perfect crystal's. Glassy ones have 0.15 to 0.4 of it, and some lie between.", "The hybrid's gaps of these glasses can miss those of real films by about 2 eV either way. Silica's is 9.9 eV against a measured 8.9 (Afanas'ev and Stesmans, 2000), and MgO's barriers on GaN are 2.3 eV for holes and 0.1 for electrons, against a measured 1.2 and 2.8 (Supardan and colleagues, 2019)."], "against_photoemission": "This very pair wasn't compared. In the check's Al₂O₃ on GaN, the insulator's conduction edge over the channel's valence edge is 0.13 eV above the median of 3 series of measurements (whose values span 0.8 eV), and the barrier for holes is within 0.1 eV of the median of 2 series of measurements (whose values span 0.8 eV). In the check's Al₀.₆₄Ti₀.₃₆O₁.₆₈ on GaN, the insulator's conduction edge over the channel's valence edge is 1.55 eV above one group's measured value, and the barrier for holes is 0.66 eV above one group's measured value. In the check's La₂O₃ on GaN, the barrier for holes is 0.97 eV below one group's measured value. Nitrogen moves the valence edge, and this design may miss by another amount.", "percent_of_stacks_with_a_gap": 90.0, "channel_gap_ev": 3.154, "values": {"electron_barrier_ev": 2.151, "hole_barrier_ev": -0.148, "insulator_gap_ev": 5.157, "density_g_cm3": 4.866, "optical_permittivity": 3.644}, "standard_errors_of_sampling": {"electron_barrier_ev": 0.166, "hole_barrier_ev": 0.173, "insulator_gap_ev": 0.062, "density_g_cm3": 0.035, "optical_permittivity": 0.029}, "partly_crystallised_but_counted_with_the_rest": {"stacks": "0 of 10", "cells_of_the_glass": "0 of 6"}, "definitions": "The barrier for holes is the channel's valence edge less the insulator's, and that for electrons is the insulator's conduction edge less the channel's. By our own rule, the glass's valence edge passes over one filled level for every 20 anions, which in oxides usually puts it 0.2 to 0.7 eV under the highest, and with nitrogen can put it further. Its conduction edge passes over up to as many empty levels that are spread over fewer than ten atoms.", "run_times": ["r²SCAN and HSE06 on the channel's crystal in our DFT code (4 atoms): 11 s on 16 vCPUs (Intel Xeon).", "melt, quench and vibrations of the glass with PET-MAD, 6 runs (107 atoms): 2,384 to 3,358 s each on 4 vCPUs (AMD EPYC).", "r²SCAN relaxation of the glass in our DFT code, 6 runs (107 atoms): 308 to 1,019 s each on 16 vCPUs (AMD EPYC, Intel Xeon).", "levels of the glass in our DFT code, once with HSE06 and twice with dielectric-dependent PBE0, 6 runs (107 atoms): 234 to 487 s each on 16 vCPUs (AMD EPYC, Intel Xeon).", "melt and quench of the insulator on the channel with PET-MAD, 10 runs (288 atoms): 807 to 1,651 s each on 16 vCPUs (AMD EPYC, Intel Xeon).", "r²SCAN relaxation of the stack in our DFT code, 10 runs (378 atoms): 453 to 1,351 s each on 16 vCPUs (AMD EPYC, Intel Xeon)."]}